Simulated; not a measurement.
{"formula": "K2TiF6", "space_group": "P6_3mc", "property": "spin–orbit splittings at the band edges", "method": {"name": "r²SCAN with spin–orbit coupling", "program": "dft", "known_error": "In our tests on 11 semiconductors with no atom heavier than tellurium, r²SCAN's split-off energies were typically 5% under the measured ones (in Carrier and Wei, arXiv:cond-mat/0403409), while its gaps are usually too narrow, and its spin splittings have had only one test against measurement (Sakano et al., arXiv:1205.3005)."}, "notes": ["The bands, and so the gap, were made self-consistent with spin–orbit coupling, with no atom moved.", "Coordinates of k are in the reciprocal axes of the conventional cell.", "The remaining notes are on the crystal's structure and ground state.", "The gap of a halide in r²SCAN is typically 25 to 35% too narrow, by our tests."], "values": {"r²SCAN_gap_without_the_coupling_eV": 5.54, "r²SCAN_gap_with_the_coupling_eV": 5.52, "valence_top_at": "near k = (0.04, 0.04, 0)", "conduction_bottom_at": "Γ", "valence_spin_splitting_meV": 6, "conduction_spin_splitting_meV": 0, "conduction_spin_splitting_coefficient_α_eV_Å": "under 0.05"}, "structure": {"cell": {"a": 5.784, "c": 9.248}, "sites": [["K", "2a", 0, 0, 0], ["K", "2b", "1/3", "2/3", 0.2263], ["Ti", "2b", "1/3", "2/3", 0.8389], ["F", "6c", 0.1758, 0.8242, 0.731], ["F", "6c", 0.4837, 0.5163, 0.9595]], "relaxed_in": "r²SCAN", "starting_structure": "a calculated one from the Materials Cloud three-dimensional crystals database, as copied in the data set Massive Atomic Diversity"}, "ground_state": {"method": "r²SCAN", "program": "dft", "energy_above_hull_meV_per_atom": 11, "magnetic_order": "none"}, "notes_on_the_results": {"notes": ["Without the coupling, neither edge is a threefold level that lies clear of the other bands, so no split-off energy is given.", "Spins at the valence edge: the band's two branches lie 6.2 meV apart. The edge lies 0.091 Å⁻¹ from Γ, where time reversal makes them meet, and 1.9 meV higher than the band there. At Γ the level is fourfold, or nearly, so no one linear coefficient describes it. In the directions that were tried, a step of 0.004 Å⁻¹ parts the two levels nearest the gap as an α of up to 0.06 eV Å would, which doesn't count.", "Spins at the conduction edge: the band's two branches lie within 1 meV of each other. Near Γ they have no splitting that is linear in k, or one with a coefficient under 0.05 eV Å. The fit gives about 0.009, which is too small to be resolved here.", "The remaining notes are on the crystal's structure and ground state.", "The crystal lies 11 meV per atom above another structure of this formula, a measured one (COD 2310962) in space group P-3m1."]}, "run_times": {"this_property": ["r²SCAN+SOC single point with band energies (18 atoms, 48 k-points, with a search for the band edges over many further k-points): 28 s on 16 vCPUs (AMD EPYC)."]}}